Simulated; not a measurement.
{"formula": "Ru2Ir", "space_group": "Pnma", "property": "Mössbauer parameters", "of": {"nucleus": "193Ir"}, "method": {"name": "r²SCAN", "program": "dft", "known_error": "These runs use's own PAW data, which differ from the ground state's."}, "notes": ["Spin–orbit coupling is left out, which can move the gradients at and beside Ir. In our tests it moved some heavy elements' by next to nothing, and Bi's in Bi₂Se₃ by over half."], "structure": {"cell": {"a": 4.704, "b": 4.294, "c": 8.149}, "sites": [["Ru", "4c", 0.166, 0.25, 0.0002], ["Ru", "4c", 0.1676, 0.25, 0.3337], ["Ir", "4c", 0.167, 0.25, 0.666]], "relaxed_in": "r²SCAN", "starting_structure": "a calculated one from the Alexandria database"}, "values": {"sites": {"Ir": {"isomer_shift_mm_per_s": 0.91, "quadrupole_splitting_mm_per_s": -0.22, "Vzz_1e21_V_per_m2": -1.43, "asymmetry": 0.2, "Vzz_axis": "along b"}}}, "ground_state": {"method": "r²SCAN", "program": "dft", "energy_above_hull_meV_per_atom": 0, "magnetic_order": "none"}, "notes_on_the_results": {"notes": ["The parameters are for atoms at rest. Velocities are for the γ ray of 73 keV. The splitting has the sign of eQVzz, for the ground level's tabulated quadrupole moment Q of +751 mb (Stone, IAEA, INDC(NDS)-0833, 2021).", "At Ir, a coarser mesh of k-points changes the quadrupole splitting by 0.05 mm/s.", "By Löwdin's projections in the DFT code, Ir's d orbitals hold 7.79 electrons, and dxy + dx²−y² − (dxz + dyz)/2 − dz² is +0.04, with z along the axis of Vzz. These counts move charge from anions to cations, so they compare only between sites with like neighbours, and to about 0.03 electron. A positive imbalance makes Vzz more positive, but uneven p orbitals, which aren't counted, often outweigh it.", "The isomer shift is against Ir metal, from the density at the nucleus by a straight line that is fitted to the measured shifts of 7 sites. So few sites make the known error itself unsure, and five of them are complex ions, which we calculated in salts of our own choice."]}, "run_times": {"this_property": ["r²SCAN single point with electric field gradients (12 atoms, 1,100 k-points): 97 s on 4 vCPUs (Intel Xeon).", "r²SCAN single point with electric field gradients on a coarser k-mesh as a check (12 atoms, 540 k-points): 39 s on 4 vCPUs (Intel Xeon).", "r²SCAN single point (12 atoms, 540 k-points): 67 s on 4 vCPUs (Intel Xeon).", "Together these used 14 vCPU-minutes."]}}